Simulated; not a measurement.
{"formula": "Cs2P3", "space_group": "Fmmm", "property": "Seebeck coefficient against doping and temperature", "of": {"carriers": "holes"}, "method": {"name": "Boltzmann equation at a constant relaxation time, on r²SCAN's bands with spin–orbit coupling and without rVV10", "program": "The DFT code and BoltzTraP2 26.3.1", "known_error": "In our only tests with gaps over 1 eV in r²SCAN, on three oxides and TiCoSb, whose gaps reach 2.2 eV, it fell short of all 14 measured coefficients, typically by a third."}, "notes": ["BoltzTraP2 interpolated the bands from 148 k-points that symmetry leaves distinct, and misses further points near the edges by about 3 meV.", "Each mass is that of one parabolic band with as many holes and the same conductivity or Seebeck coefficient. Those are of the holes alone, and count the undoped crystal's own among them.", "The values without an axis are for grains of all orientations side by side.", "While one sign of carrier conducts, the coefficient depends on how the relaxation time changes with energy, and not on its length. The second set of values has scattering in proportion to the density of states, which in doped crystals missed measurements by more, nearly always falling short, and sometimes had the wrong sign.", "The highest power factor is sought among the dopings of 10¹⁷ to 10²¹ per cm³ that give the coefficient the carriers' own sign, and leave the Fermi level within 0.5 eV of the gap.", "Doping only moves the Fermi level in the static crystal's bands, which is crude at 10²¹ per cm³. Phonon drag and polarons are left out, and whether the crystal can be so doped or so heated isn't calculated."], "caution": "Some of these results are doubtful; see the notes after them.", "values": {"net_doping_per_cm3": [1e+18, 1e+19, 1e+20, 1e+21], "seebeck_coefficient_microvolt_per_K": {"300 K": [494, 298, 125, 47], "600 K": [598, 401, 215, 87], "900 K": [559, 470, 280, 121]}, "seebeck_coefficient_with_scattering_by_density_of_states_microvolt_per_K": {"300 K": [438, 244, 78, -26], "600 K": [526, 329, 140, -8], "900 K": [493, 387, 195, 30]}, "seebeck_coefficient_by_axis_microvolt_per_K": {"a": {"300 K": [504, 309, 137, 48], "600 K": [618, 421, 236, 110], "900 K": [580, 502, 312, 158]}, "b": {"300 K": [491, 295, 122, 53], "600 K": [595, 398, 212, 85], "900 K": [598, 465, 274, 110]}, "c": {"300 K": [494, 298, 125, 37], "600 K": [593, 396, 209, 73], "900 K": [485, 460, 270, 109]}}, "conductivity_over_relaxation_time_1e18_per_ohm_m_s": {"300 K": [0.03, 0.29, 2.7, 17], "600 K": [0.024, 0.24, 2.2, 14], "900 K": [0.02, 0.18, 1.7, 12]}, "conductivity_over_relaxation_time_by_axis_1e18_per_ohm_m_s": {"a": {"300 K": [0.013, 0.13, 1.3, 10], "600 K": [0.012, 0.12, 1.2, 8.7], "900 K": [0.011, 0.099, 0.96, 7.8]}, "b": {"300 K": [0.048, 0.47, 4.3, 25], "600 K": [0.037, 0.37, 3.4, 21], "900 K": [0.03, 0.27, 2.5, 17]}, "c": {"300 K": [0.028, 0.28, 2.6, 14], "600 K": [0.022, 0.22, 2.1, 12], "900 K": [0.019, 0.16, 1.5, 9.7]}}, "undoped_seebeck_coefficient_microvolt_per_K": {"600 K": -158, "900 K": -120}, "undoped_seebeck_coefficient_with_scattering_by_density_of_states_microvolt_per_K": {"600 K": -141, "900 K": -81}, "undoped_seebeck_coefficient_by_axis_microvolt_per_K": {"a": {"600 K": -139, "900 K": -156}, "b": {"600 K": 172, "900 K": 102}, "c": {"600 K": -446, "900 K": -305}}, "undoped_conductivity_over_relaxation_time_1e18_per_ohm_m_s": {"600 K": 0.00018, "900 K": 0.01}, "undoped_conductivity_over_relaxation_time_by_axis_1e18_per_ohm_m_s": {"a": {"600 K": 8.7e-05, "900 K": 0.0058}, "b": {"600 K": 0.00021, "900 K": 0.012}, "c": {"600 K": 0.00025, "900 K": 0.013}}, "undoped_carriers_of_each_sign_per_cm3": {"600 K": 3300000000000000.0, "900 K": 2.4e+17}, "fermi_level_below_the_valence_band_top_eV": {"300 K": [-0.08, -0.02, 0.06, 0.24], "600 K": [-0.23, -0.11, 0.02, 0.21], "900 K": [-0.41, -0.24, -0.05, 0.17]}, "conductivity_mass_in_electron_masses": {"300 K": [0.95, 0.96, 1.0, 1.7], "600 K": [1.2, 1.2, 1.3, 2.0], "900 K": [1.6, 1.6, 1.7, 2.4]}, "seebeck_mass_in_electron_masses": {"300 K": [1.0, 1.0, 1.0, 1.6], "600 K": [1.1, 1.1, 1.2, 1.5], "900 K": [1.3, 1.3, 1.3, 1.5]}, "highest_power_factor_over_relaxation_time_1e10_W_per_m_K2_s": {"300 K": 4.3, "600 K": 12, "900 K": 18}, "doping_at_that_power_factor_per_cm3": {"300 K": 8e+19, "600 K": 4e+20, "900 K": 5e+20}, "seebeck_coefficient_at_that_power_factor_microvolt_per_K": {"300 K": 138, "600 K": 134, "900 K": 160}, "gap_of_these_bands_eV": 1.05}, "structure": {"cell": {"a": 9.389, "b": 9.996, "c": 14.922}, "sites": [["Cs", "8f", 0.25, 0.25, 0.25], ["Cs", "8h", 0, 0.2135, 0], ["P", "8i", 0, 0, 0.355], ["P", "16n", 0.1977, 0, 0.428]], "relaxed_in": "r²SCAN+rVV10", "starting_structure": "a measured one from the Crystallography Open Database"}, "ground_state": {"method": "r²SCAN+rVV10", "program": "dft", "energy_above_hull_meV_per_atom": 0, "magnetic_order": "none"}, "notes_on_the_results": {"notes": ["The undoped crystal's own electrons and holes change the coefficient by 10 μV/K or more up to 10¹⁸ per cm³ at 900 K, and the second set's often at heavier doping and lower temperature too. Those values hang on the gap, and on giving electrons and holes the same relaxation time. r²SCAN usually makes a gap too narrow. HSE06 gives these bands a gap of 1.37 eV.", "The bands have a gap of 1.05 eV, against a gap of 1.05 eV without spin–orbit coupling.", "Within 0.3 eV of their top, the valence bands have maxima at the zone-boundary point k = (0, 1, 0) (one valley) and at the zone-boundary point k = (0, 0, 1) (one valley, 0.19 eV lower). Here k is in the reciprocal axes of the conventional cell. Valleys with a barrier of under 15 meV between them count as one.", "The undoped values hang on the gap, and the coefficient above all on the assumption that electrons and holes have the same relaxation time. At 600 K they hold only for a perfect crystal, since a real one's defects can outnumber so few carriers. At 300 K the gap is too wide for the sums to give them.", "The remaining notes are on the crystal's structure and ground state.", "At its size, the gap in r²SCAN+rVV10 is typically 20 to 40% too narrow, by our tests, and can be under half the real one."]}, "run_times": {"this_property": ["r²SCAN single point, 2 runs (10 atoms): 8 s (32 k-points) and 12 s (128 k-points) on 4 vCPUs (Intel Xeon 6975P-C).", "r²SCAN single point with band energies, 2 runs (10 atoms, 32 k-points): 4 s (bands at 4 k-points) and 7 s (bands at 41 k-points) on 4 vCPUs.", "r²SCAN+SOC single point with band energies, 3 runs (10 atoms, 32 k-points): from 12 s (bands at 35 k-points) to 39 s (bands at 109 k-points) on 16 vCPUs (Intel Xeon), summing to 64 s.", "BoltzTraP2, band interpolation and Boltzmann transport (10 atoms, 6 bands, 148 irreducible k-points): 4 s on 4 vCPUs (Intel Xeon).", "BoltzTraP2, band interpolation and search for valleys (10 atoms, 6 bands, 148 irreducible k-points): 2 s on 4 vCPUs (Intel Xeon).", "Together these used 20 vCPU-minutes."]}}